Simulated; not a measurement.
{"formula": "NaLiSi2O5·2H2O", "space_group": "C2/c", "property": "lattice thermal conductivity", "of": {"temperature_K": 600}, "method": {"name": "the phonons' Boltzmann equation with three-phonon, four-phonon and isotope scattering, and wave-like tunnelling between branches, on forces from r²SCAN", "program": "The DFT code, phono3py 4.13 and FourPhonon 1.3, with our own scripts for the force constants", "known_error": "In our tests near 300 K, some in PBEsol, crystals that were too anharmonic for this method or had imaginary modes came out at 0.3 to 4 times the measured value."}, "notes": ["An element's sites are numbered in the order in which the structure lists them.", "Wavevectors q are in the reciprocal axes of the conventional cell.", "The remaining notes are on the crystal's structure and ground state.", "The gap in r²SCAN is typically 20 to 30% too narrow, by our tests."], "caution": "Some of these results are doubtful; see the notes after them.", "structure": {"cell": {"a": 14.35, "b": 8.283, "c": 5.031, "beta": 97.24}, "sites": [["Na", "4e", 0, 0.6416, 0.25], ["Li", "4e", 0, 0.0079, 0.25], ["H", "8f", 0.0847, 0.3051, 0.2692], ["H", "8f", 0.1566, 0.3967, 0.4733], ["Si", "8f", 0.1862, 0.0977, 0.0606], ["O", "4c", 0.25, 0.25, 0], ["O", "8f", 0.0761, 0.1299, 0.0131], ["O", "8f", 0.0905, 0.3916, 0.4021], ["O", "8f", 0.2199, 0.0498, 0.3754]], "relaxed_in": "r²SCAN", "starting_structure": "a measured one from the Crystallography Open Database"}, "values": {"conductivity_W_per_m_K": null}, "ground_state": {"method": "r²SCAN", "program": "dft", "energy_above_hull_meV_per_atom": 0, "magnetic_order": "none"}, "notes_on_the_results": {"notes": ["The conductivity isn't settled, since the calculation gives its phonons a mean width of 25.0% of their frequencies, counting none as over 100%, which is too wide for the method, whose limit is 8%. That width may be the method's error, since the crystal has stiff bonds, with phonons up to 3629 cm⁻¹, and where such bonds swing, as in a molecular ion, this method can overstate four-phonon scattering. Without four-phonon scattering, whose calculated rates are unsure once they are so high, the mean width would be 4.5%. The fitted force constants give no imaginary phonon.", "The solution itself came to 2.42 W/(m K), as a mean over directions. That and the figures below may be far off, and count as no values. In our tests, crystals that were too anharmonic mostly came out at 0.4 to 0.9 times their measured conductivities, but CuI at 4 times. The force constants were fitted to the forces in 70 randomly displaced supercells, with Born charges found by perturbation theory with r²SCAN.", "By direction, the solution came to 2.52 W/(m K) along a, 2.11 along b and 2.55 along c, and its principal values are 2.11, 2.29 and 2.85. The lowest lies along b.", "The heat capacity is 3.25 MJ/(m³ K). In displacements as large as classical thermal motion's, the cubic forces are 24% of the harmonic ones. The strongest bonds set that figure, which says little of a loosely held atom. Over all the modes, most of which carry little heat, the phonons' widths are on average 25.0% of their frequencies, and would be 4.5% without four-phonon scattering. Four-phonon collisions make 39% of the scattering of those that carry the heat.", "Half of the heat is carried by phonons below 76 cm⁻¹, and nine tenths below 365, in a spectrum that reaches 3629 and whose widest gap runs from 1677 to 3493. Half is carried by free paths of over 2.4 nm, in modes that hold 0.89% of the heat capacity. Half is carried by phonons that are faster than 3.1 km/s, and half by those that live longer than 0.78 ps. These medians follow whichever modes still carry the heat, so more scattering can raise them.", "By frequency, in steps of 50 cm⁻¹ from zero, the shares of the heat are 25, 39, 9, 5, 5, 4, 3, 3, 2 and 2%, with 5% above 500. By branch, counted from the lowest at each wavevector, the first 6 carry 21, 29, 13, 2, 3 and 1%, and the other 84 together 32%.", "These are the 8 modes with the largest shares of the heat on this mesh of 210 wavevectors, each with its number of equivalent wavevectors, its frequency, speed and lifetime, and their joint share: branch 2 at q = (1/3, 0, 0), ×2, 32 cm⁻¹, 4.0 km/s, 11 ps, 5.5%; branch 3 at q = (1/3, 0, 0), ×2, 56 cm⁻¹, 6.6 km/s, 2.9 ps, 4.0%; branch 1 at q = (0, 0, 1/7), ×2, 38 cm⁻¹, 4.0 km/s, 5.5 ps, 3.7%; branch 2 at q = (0, 1/5, 0), ×2, 40 cm⁻¹, 4.8 km/s, 3.5 ps, 2.7%; branch 2 at q = (1/3, 1/5, 0), ×4, 47 cm⁻¹, 4.1 km/s, 2.8 ps, 2.6%; branch 2 at q = (0, 0, 1/7), ×2, 40 cm⁻¹, 4.0 km/s, 3.6 ps, 2.3%; branch 2 at q = (0, 1/5, 1/7), ×4, 52 cm⁻¹, 4.1 km/s, 2.2 ps, 2.3%; branch 3 at q = (0, 0, 1/7), ×2, 59 cm⁻¹, 4.8 km/s, 2.1 ps, 2.0%. The modes nearest Γ also stand for the longer waves that the mesh misses, so their shares, and those of the lowest frequencies, depend on the mesh. The four-phonon rates are sampled at random, so the lifetime and share of a mode that is scattered mostly that way can be far off.", "It would be 24% higher without four-phonon scattering, the same with one isotope of each element, and the same by relaxation times, which treat every collision as resisting the flow. Tunnelling between modes gives 71% of it, or 1.7 W/(m K), which is left out of the shares of the heat above. Our own correction for the longest sound waves, which phono3py's mesh samples poorly, gives 5% of the conductivity. In grains of 100 nm, whose walls scatter every phonon, it is 2.36 W/(m K), or 98% as much. That includes 1.7 W/(m K) of tunnelling, which was calculated again with the walls' scattering added to the modes' widths. Of the heat in those grains, tunnelling aside, half is carried below 78 cm⁻¹ and nine tenths below 379, and the lowest three branches carry 60%. With tunnelling, the conductivity within such a grain is 2.44 W/(m K) along a, 2.08 along b and 2.50 along c. Tunnelling isn't calculated again for the mean values without four-phonon scattering and with one isotope of each element, but is held at 1.7 W/(m K).", "By the fitted force constants, the lowest optical mode at Γ is 76 cm⁻¹, with 77% of its kinetic energy on O (45% on O1 and 23% on O2) and 13% on Si; and the lowest mode of the waves that double the cell, at the zone-boundary point q = (1, 0, 0), is 51 cm⁻¹, moving the atoms mostly along b, with 65% of its kinetic energy on O (29% on O1 and 26% on O4) and 34% on Si. A mode can be low because its atoms are heavy, so these shares needn't show which atom is held most loosely.", "At 600 K its phonons are strongly damped. Heat then also shifts their frequencies, which is left out, and can change the value by a third or more. The widths and the four-phonon share may be too high, and the conductivity too low, since the crystal has stiff bonds, with phonons up to 3629 cm⁻¹, and where such bonds swing, as in a molecular ion, this method can overstate four-phonon scattering. Hydrogen's zero-point motion is large, and its effect on the force constants is left out. In our test, r²SCAN gave LiH 1.5 times its measured conductivity, and NaH 3 times a pressed pellet's.", "A separate calculation of its harmonic spectrum, by frozen waves, found no imaginary mode at its own wavevectors."]}, "run_times": {"this_property": ["Drawing of randomly displaced supercells: 3 s on 4 vCPUs (AMD EPYC).", "r²SCAN single point, 74 runs: from 6 s (90 atoms, 4 k-points) to 23 s (150 atoms, 2×2×2 k-mesh) on 16 vCPUs (AMD EPYC), summing to 13 min.", "r²SCAN DFPT permittivity and Born charges with their ground state (30 atoms, 36 k-points, further k-points of its own for the field's response): 19 s on 16 vCPUs (AMD EPYC).", "phono3py and FourPhonon, phonon Boltzmann transport with three-phonon scattering and randomly sampled four-phonon processes, after a fit of force constants to given forces (30 atoms, 210 three-phonon q-points): 8.4 min on 16 vCPUs (Intel Xeon).", "Together these used 5.8 vCPU-hours."]}}